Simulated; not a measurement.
{"formula": "YNpBr6", "space_group": "C2", "property": "one free layer's structure and bands, and the energy to peel it off the crystal", "method": {"name": "r²SCAN+rVV10, with HSE06 for the gap that is marked so", "program": "dft", "known_error": "Layers with moments or a Hubbard U are all but untested against measurement, and in our tests of r²SCAN+rVV10 on others its exfoliation energies lay within the wide scatter of measurements for three crystals and 35% under the one measurement for a fourth, the gaps of 11 monolayers were on average a fifth narrower than tunnelling spectra give on a substrate (which itself narrows them), and the ionisation energies of three dichalcogenides were within 0.15 eV of the usual values on a substrate, so that with the narrow gaps their affinities came out 0.4 to 0.6 eV too large, while wide-gap BN's ionisation energy was 1.5 eV too small. Those tests were all without HSE06."}, "notes": ["Here k is in the reciprocal vectors of the layer's cell.", "The f electrons may fill other orbitals in each run in HSE06 or with spin–orbit coupling, which isn't checked, so those gaps are less sure.", "The layer's other figures leave out spin–orbit coupling.", "The free layer keeps the order of spins that it has within the crystal, and no other was tried.", "The shortest contact between the crystal's layers is Br–Br.", "The layer was relaxed with about 14 Å of vacuum between its images, keeping its symmetry, and wasn't tested for distortions or unstable vibrations. Its cell is converged to about 0.3% by its stress, with any steps made between relaxations in fixed cells.", "The space group and the ground state are the bulk crystal's, as are the sizes of the errors in the later notes, though their warnings about the method hold for the layer too.", "The remaining notes are on the crystal's structure and ground state.", "A partly filled 5f shell has several states in r²SCAN, and a calculation can end in one that is up to 0.1 eV per atom above the lowest, with another gap and another ranking of the magnetic orders.", "The ground state's moments on neptunium are the spins alone, without the orbital moments that spin–orbit coupling brings. The real moments on neptunium, and their order, may be quite different, or they may vanish.", "r²SCAN puts the filled 5f levels of neptunium too high and the empty ones too low, so the real gap may be much wider than r²SCAN's, as it was by 1.5 to 2 eV in our tests of three dioxides.", "With spin–orbit coupling a gap in r²SCAN+rVV10 is usually too narrow, so it needn't be nearer the real one than the gap without.", "r²SCAN+rVV10 can choose the wrong magnetic order, or give one to a crystal that really has none."], "caution": "Some of these results are doubtful; see the notes after them.", "structure": {"free_layer": {"layer_group_in_its_standard_setting": "c211", "cell": {"a": 7.215, "b": 7.215, "gamma": 118.89}, "columns": ["element", "x", "y", "height_Å", "moment_within_its_sphere_μB"], "atoms": [["Y", 0.0005, 0.9995, 0.0, 0.01], ["Np", 0.6635, 0.3365, 0.0, 3.75], ["Br", 0.3162, 0.302, -1.631, -0.01], ["Br", 0.6885, 0.0146, -1.597, -0.01], ["Br", 0.9839, 0.6742, -1.597, -0.01], ["Br", 0.3258, 0.0162, 1.597, -0.01], ["Br", 0.9854, 0.3115, 1.597, -0.01], ["Br", 0.698, 0.6838, 1.631, -0.01]], "relaxed_in": "r²SCAN+rVV10"}, "bulk_crystal": {"cell": {"a": 7.316, "b": 12.401, "c": 6.77, "beta": 110.78}, "sites": [["Y", "2a", 0, 0, 0], ["Np", "2a", 0, 0.3357, 0], ["Br", "4c", 0.2324, 0.163, 0.2552], ["Br", "4c", 0.2315, 0.9969, 0.7495], ["Br", "4c", 0.2504, 0.3426, 0.7506]], "relaxed_in": "r²SCAN+rVV10", "starting_structure": "a calculated one from the Open Quantum Materials Database"}}, "values": {"exfoliation_energy_meV_per_Å2": 9.8, "exfoliation_energy_meV_per_atom": 56, "layer_band_gap_eV": 1.87, "layer_gap_is_direct": null, "layer_least_direct_gap_within_one_spin_eV": 1.91, "layer_least_direct_gap_at": "a point near k = (0.25, 0.19)", "layer_band_gap_hse06_eV": 3.55, "layer_band_gap_with_spin_orbit_eV": 1.7, "layer_ionisation_energy_eV": 5.79, "layer_electron_affinity_eV": 3.91, "layer_magnetic_order": "ferromagnetic", "layer_net_moment_μB_per_formula_unit": 4.0, "layer_thickness_between_outermost_nuclei_Å": 3.26, "layer_strain_when_freed_percent": {"least": 0.2, "greatest": 0.3}, "layer_spacing_in_the_crystal_Å": 6.33, "shortest_contact_between_layers_Å": 3.84}, "ground_state": {"method": "r²SCAN+rVV10", "program": "dft", "energy_above_hull_meV_per_atom": 47, "magnetic_order": "ferromagnetic", "kind_of_order_is_decided_in_this_method": false}, "notes_on_the_results": {"notes": ["The layer's gap comes out indirect, with its valence top at Γ and its conduction bottom at a point near k = (0.26, 0.24), but by under 0.1 eV, too little for the method to settle.", "In HSE06, by the DFT code, at the same positions and without spin–orbit coupling, the layer's gap is 3.55 eV. The crystal's gap in HSE06 is 3.34 eV.", "In the DFT code's r²SCAN+rVV10, the layer's gap is 1.70 eV with spin–orbit coupling and 1.87 eV without. The run with the coupling was started with the spins along the layer's normal.", "The layer keeps about the crystal's gap, which suggests that its f electrons fill the same orbitals. If they don't, the exfoliation energy may be far off.", "The remaining notes are on the crystal's structure and ground state.", "The magnetic order is undecided, since the lowest states are too close to rank with confidence."]}, "run_times": {"this_property": ["r²SCAN+rVV10 single point, 4 runs (8 atoms, spin-polarised): from 2.6 min (16 k-points, cell with vacuum) to 4.6 min (80 k-points) on 4 vCPUs (Intel Xeon), summing to 14 min.", "r²SCAN+rVV10 single point, 6 runs (8 atoms, 80 k-points, spin-polarised): 64 s to 2.1 min each on 16 vCPUs (Intel Xeon), summing to 9.9 min.", "r²SCAN+rVV10 relaxation in a fixed cell, 4 runs (8 atoms, 16 k-points, spin-polarised, cell with vacuum, 4 steps): 97 s to 2.6 min each on 16 vCPUs (Intel Xeon), summing to 8.5 min.", "r²SCAN+rVV10 single point with band energies, 5 runs (8 atoms, spin-polarised, cell with vacuum): from 34 s to 87 s (both of those: 16 k-points, bands at 40 k-points) on 16 vCPUs, summing to 5.3 min.", "HSE06 single point with band energies, 2 runs (8 atoms, 12 k-points, bands at 2 k-points, spin-polarised, cell with vacuum): 8.1 to 11 min each on 32 vCPUs (Intel Xeon).", "HSE06 single point with band energies, 2 runs (8 atoms, 3×3×3 k-mesh, bands at 3 k-points, spin-polarised): 3.0 to 6.8 min each on 16 vCPUs (Intel Xeon).", "PBEsol+U single point, 5 runs (8 atoms, spin-polarised): from 9 s (12 k-points) to 63 s (4 k-points, cell with vacuum) on 4 vCPUs (Intel Xeon), summing to 2.5 min.", "PBEsol+U search for the lowest filling of the orbitals, 2 runs (8 atoms, spin-polarised, light settings): 23 s (12 k-points) and 37 s (4 k-points, cell with vacuum) on 4 vCPUs (Intel Xeon).", "r²SCAN+rVV10+SOC single point with band energies, 2 runs (8 atoms, 8 k-points, cell with vacuum): 8.7 min (with a search for the band edges over many further k-points) and 11 min (bands at 19 k-points) on 16 vCPUs (Intel Xeon).", "Together these used 26 vCPU-hours."]}}